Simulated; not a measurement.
{"formula": "Pd3Zn2Al", "space_group": "Cmmm", "property": "relaxed structure and formation energy", "method": {"name": "r²SCAN", "program": "dft", "known_error": "On alloys and other crystals with few anions or none in our tests, it missed measured formation enthalpies by 0.05 eV per atom and volumes by 1.5% on average. Its competing phases and elements may have used any of our builds. Put on one zero, their energies agreed within 0.13 meV per atom in nine of ten, but about one magnetic run in fifty ended in another state."}, "notes": ["A learned potential took the relaxation's first steps, and DFT finished it. No distortion of lower symmetry was looked for, except any that an order of spins or orbitals brings, so the crystal may be unstable against one.", "The hull is built from a list of measured and predicted phases of these elements, in the same method. Most of those were relaxed by a learned potential and then loosely by DFT, which in a few left the potential's cell as it was.", "In our tests the cohesive energies of 22 transition metals missed by 0.4 eV per atom on average, and a compound carries its elements' errors in proportion.", "The states at the Fermi level are averaged over about 0.1 eV.", "A label such as Pd1 counts that element's sites, in the structure's order.", "The formation energy is relative to fcc Pd (ferromagnetic in r²SCAN, unlike the real metal; the moments lower that metal by about 10 meV per Pd atom), hcp Zn and fcc Al.", "Our list of phases has no other structure of this formula, so none was compared."], "values": {"formation_energy_eV_per_atom": -0.698, "energy_above_hull_meV_per_atom": 8, "cohesive_energy_eV_per_atom": 3.84, "band_gap_eV": 0.0, "states_at_fermi_level_per_eV_per_atom": 0.36, "unenhanced_sommerfeld_coefficient_mJ_per_K2_per_mol_of_atoms": 0.85, "density_g_per_cm3": 9.42, "volume_Å3_per_atom": 14.02, "magnetic_order": "none", "dimensions_of_bonding": 3, "is_polar": false, "nearest_neighbours_Å": {"Pd–Al": 2.6, "Pd–Zn": 2.62}, "neighbours": {"Pd1": "2 Al at 2.60 Å, 6 Zn (2 at 2.62 and 4 at 2.64 Å) and 6 Pd (4 at 3.03, 1 at 3.06 and 1 at 3.11 Å)", "Pd2": "3 Al at 2.61 Å, 5 Zn (2 at 2.63, 2 at 2.65 and 1 at 2.67 Å) and 5 Pd (2 at 2.98, 1 at 3.01 and 2 at 3.03 Å)", "Zn1": "8 Pd (4 at 2.64 and 4 at 2.67 Å) and 6 Zn (4 at 3.01 and 2 at 3.09 Å)", "Zn2": "8 Pd (4 at 2.62 and 4 at 2.63 Å), 4 Al at 3.00 Å and 2 Zn at 3.09 Å", "Zn3": "8 Pd (2 at 2.63, 2 at 2.64 and 4 at 2.65 Å), 4 Zn at 3.01 Å and 2 Al at 3.09 Å", "Al": "8 Pd (2 at 2.60 and 6 at 2.61 Å), 4 Zn (2 at 3.00 and 2 at 3.09 Å) and 2 Al at 3.05 Å"}, "lowest_mixture_of_other_formulas": [{"formula": "PdZn", "space_group": "P4/mmm", "share_of_atoms": 0.667, "formation_energy_eV_per_atom": -0.596, "structure_is_from": "the Materials Project"}, {"formula": "PdAl", "space_group": "P2_13", "share_of_atoms": 0.333, "formation_energy_eV_per_atom": -0.926, "structure_is_from": "the Materials Project"}], "energy_above_that_mixture_meV_per_atom": 8}, "structure": {"cell": {"a": 4.26, "b": 12.792, "c": 6.172}, "sites": [["Pd", "4k", 0, 0, 0.2522], ["Pd", "8n", 0, 0.3314, 0.2562], ["Zn", "2b", 0.5, 0, 0], ["Zn", "2c", 0.5, 0, 0.5], ["Zn", "4i", 0, 0.1666, 0], ["Al", "4j", 0, 0.1648, 0.5]], "relaxed_in": "r²SCAN", "before_relaxation": {"source": "a calculated one from the Alexandria database", "space_group": "Cmmm", "cell": {"a": 4.381, "b": 13.147, "c": 6.031}, "sites": [["Pd", "4k", 0, 0, 0.253], ["Pd", "8n", 0, 0.3305, 0.2565], ["Zn", "2b", 0.5, 0, 0], ["Zn", "2c", 0.5, 0, 0.5], ["Zn", "4i", 0, 0.166, 0], ["Al", "4j", 0, 0.1644, 0.5]]}}, "notes_on_the_results": {"notes": ["The relaxed crystal is itself among the listed phases, one from Alexandria.", "No lower state came from starting with parallel spins."]}, "run_times": {"relaxation_and_ground_state": ["The learned potential PET-MAD, first guess at the structure, which DFT may not use (12 atoms): 9 s on 4 vCPUs (Intel Xeon).", "r²SCAN single point, 5 runs (12 atoms): from 14 s (192 k-points, light settings) to 29 s (540 k-points) on 4 vCPUs (Intel Xeon), summing to 1.9 min.", "r²SCAN relaxation (12 atoms, 216 k-points, 6 steps): 11 s on 16 vCPUs (AMD EPYC).", "r²SCAN single point with band energies (12 atoms, 270 k-points, bands at 220 k-points): 19 s on 16 vCPUs (AMD EPYC).", "Together these used 16 vCPU-minutes."]}}